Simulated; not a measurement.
{"formula": "CsInI4", "space_group": "P2_1/c", "property": "electric field gradients and quadrupole couplings", "method": {"name": "r²SCAN+rVV10", "program": "dft", "known_error": "In our tests on 74 crystals, 83 quadrupole couplings of various elements lay typically 10% from the measured ones, and within 25% four times in five, though small ones can be far off."}, "notes": ["The gradients are for atoms at rest. Vzz is the tensor's principal value of largest size. A coupling is the size of eQVzz/h, for the isotope's tabulated quadrupole moment Q (Stone, IAEA, INDC(NDS)-0833, 2021). A site's number counts its element's sites in the structure's order.", "Spin–orbit coupling is left out, which can move the gradients at and beside In and I. In our tests it moved some heavy elements' by next to nothing, and Bi's in Bi₂Se₃ by over half.", "The remaining notes are on the crystal's structure and ground state.", "The gap of a halide in r²SCAN+rVV10 is typically 25 to 35% too narrow, by our tests.", "With spin–orbit coupling a gap in r²SCAN+rVV10 is usually too narrow, so it needn't be nearer the real one than the gap without."], "caution": "The crystal's structure or ground state is in some doubt; see the notes after the results.", "values": {"sites": {"Cs": {"Vzz_1e21_V_per_m2": -1.93, "asymmetry": 0.58, "isotope": "133Cs", "quadrupole_coupling_size_MHz": 0.16, "highest_NQR_line_MHz": 0.033}, "In": {"Vzz_1e21_V_per_m2": -2.72, "asymmetry": 0.34, "isotope": "115In", "quadrupole_coupling_size_MHz": 50.7, "highest_NQR_line_MHz": 8.37}, "I1": {"Vzz_1e21_V_per_m2": 48.7, "asymmetry": 0.15, "Vzz_axis": "towards a neighbouring In", "isotope": "127I", "quadrupole_coupling_size_MHz": 810, "highest_NQR_line_MHz": 242}, "I2": {"Vzz_1e21_V_per_m2": 52.1, "asymmetry": 0.03, "Vzz_axis": "towards a neighbouring In", "isotope": "127I", "quadrupole_coupling_size_MHz": 867, "highest_NQR_line_MHz": 260}, "I3": {"Vzz_1e21_V_per_m2": 57.1, "asymmetry": 0.09, "Vzz_axis": "towards a neighbouring In", "isotope": "127I", "quadrupole_coupling_size_MHz": 949, "highest_NQR_line_MHz": 284}, "I4": {"Vzz_1e21_V_per_m2": 57.0, "asymmetry": 0.18, "Vzz_axis": "towards a neighbouring In", "isotope": "127I", "quadrupole_coupling_size_MHz": 949, "highest_NQR_line_MHz": 283}}}, "structure": {"cell": {"a": 7.273, "b": 18.591, "c": 8.446, "beta": 105.59}, "sites": [["Cs", "4e", 0.1861, 0.132, 0.2914], ["In", "4e", 0.188, 0.6273, 0.7957], ["I", "4e", 0.1971, 0.1555, 0.7935], ["I", "4e", 0.276, 0.5482, 0.0803], ["I", "4e", 0.2752, 0.5466, 0.5569], ["I", "4e", 0.3594, 0.7418, 0.3563]], "relaxed_in": "r²SCAN+rVV10", "starting_structure": "a measured one from the Crystallography Open Database"}, "ground_state": {"method": "r²SCAN+rVV10", "program": "dft", "energy_above_hull_meV_per_atom": 0, "magnetic_order": "none"}, "notes_on_the_results": {"notes": ["By Löwdin's projections, I2's p orbital along the axis of Vzz holds 1.52 electrons, and the two across it 1.86 each on average; I3's p orbital along the axis of Vzz holds 1.50 electrons, and the two across it 1.88 each on average; I4's p orbital along the axis of Vzz holds 1.49 electrons, and the two across it 1.89 each on average. These counts move charge from anions to cations, so they compare only between sites with like neighbours, and to about 0.03 electron. In our tests such counts followed large changes of a gradient, but not always those of about 10%.", "The remaining notes are on the crystal's structure and ground state.", "The ground state's band edges weren't searched for again with spin–orbit coupling, so its gap with that may be too wide."]}, "run_times": {"this_property": ["r²SCAN+rVV10 single point with electric field gradients (24 atoms, 40 k-points): 33 s on 16 vCPUs (AMD EPYC).", "r²SCAN+rVV10 single point (24 atoms, 40 k-points): 53 s on 16 vCPUs (AMD EPYC).", "Together these used 23 vCPU-minutes."]}}